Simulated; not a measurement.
{"formula": "HgIBr", "space_group": "Cmc2_1", "property": "orbital make-up of the electronic states", "method": {"name": "r²SCAN+rVV10, with Löwdin's projections of the states", "program": "our DFT code", "known_error": "In our tests on 61 crystals, our DFT code and VASP agreed within 0.05 eV on a centre and 1 point on a share nine times in ten, but another choice of orbitals often changes a share by 10 to 60% of itself, and typically moves a centre by 0.1 eV, or by 0.3 for an early metal's d and 0.7 for a metal's p."}, "notes": ["Our DFT code projects the states on free atoms' orbitals, made orthogonal by Löwdin's method, and our own script averages over energy, so counts and shares are approximate.", "A shell's centre is the mean energy of the middle 80% of its filled states, over all its element's atoms, and its marks are the means around their 10% and 90% points. Its count includes its share of the bonds, so a formally empty shell has one too.", "Energies are from the valence-band top, and states are counted down to −17 eV. A shell may have gaps between its marks, so its centre is a mean and needn't be a level. Weight in a distant band can pull a mark far out, and the centre too.", "The shares of the highest filled and the lowest empty state are means over any states that are degenerate with them. Those within 0.3 eV can differ, since a flatter band nearby can outweigh that state.", "These states are calculated without spin–orbit coupling, which would split Br 4p, Hg 5d and I 5p.", "The remaining notes are on the crystal's structure and ground state.", "In a crystal of molecules, the gap in r²SCAN+rVV10 was typically 35 to 45% narrower than by G₀W₀ in our tests.", "With spin–orbit coupling a gap in r²SCAN+rVV10 is usually too narrow, so it needn't be nearer the real one than the gap without."], "caution": "Some of these results are doubtful; see the notes after them.", "values": {"filled_shells": {"Hg 5d": {"electrons_per_atom": 9.9, "centre_eV": -6.01, "lower_mark_eV": -6.6, "upper_mark_eV": -5.3}, "I 5p": {"electrons_per_atom": 5.4, "centre_eV": -1.38, "lower_mark_eV": -3.8, "upper_mark_eV": -0.3}, "Br 4p": {"electrons_per_atom": 5.5, "centre_eV": -1.83, "lower_mark_eV": -4.2, "upper_mark_eV": -0.6}}, "shares_within_0.3_eV_of_the_valence_band_top_percent": {"I 5p": 76, "Br 4p": 17, "Hg 5d": 4, "the rest": 2}, "shares_within_0.3_eV_of_the_conduction_band_bottom_percent": {"I 5p": 25, "Br 4p": 20, "Hg 5d": 3, "the rest": 53}, "shares_of_the_highest_filled_state_percent": {"I 5p": 82, "Br 4p": 10, "Hg 5d": 5, "the rest": 3}, "shares_of_the_lowest_empty_state_percent": {"I 5p": 24, "Br 4p": 16, "Hg 5d": 4, "the rest": 56}}, "structure": {"cell": {"a": 4.548, "b": 7.199, "c": 13.067}, "sites": [["Hg", "4a", 0, 0.1577, 0], ["I", "4a", 0, 0.111, 0.3618], ["Br", "4a", 0, 0.4158, 0.128]], "relaxed_in": "r²SCAN+rVV10", "starting_structure": "a calculated one from the Materials Project"}, "ground_state": {"method": "r²SCAN+rVV10", "program": "our DFT code", "energy_above_hull_meV_per_atom": 6, "magnetic_order": "none"}, "notes_on_the_results": {"notes": ["The rest of the states lies in shells that aren't named, such as most elements' outer s, or in no orbital, as between the atoms. At the conduction-band bottom it is so large that the named shells are a poor description. Most metals' empty p shells aren't projected on, so their neighbours' counts and shares take in part of that weight."]}, "run_times": {"this_property": ["Our DFT code, r²SCAN+rVV10 single point with density of states (6 atoms, 147 k-points, 1,125-point k-mesh for the density of states): 19 s on 16 vCPUs (AMD EPYC)."]}}